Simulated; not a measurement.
{"formula": "Sr2MgRh4As3", "space_group": "P-4m2", "property": "orbital make-up of the electronic states", "method": {"name": "r²SCAN, with Löwdin's projections of the states", "program": "our DFT code", "known_error": "In our tests on 61 crystals, our DFT code and VASP agreed within 0.05 eV on a centre and 1 point on a share nine times in ten, but another choice of orbitals often changes a share by 10 to 60% of itself, and typically moves a centre by 0.1 eV, or by 0.3 for an early metal's d and 0.7 for a metal's p."}, "notes": ["Our DFT code projects the states on free atoms' orbitals, made orthogonal by Löwdin's method, and our own script averages over energy, so counts and shares are approximate.", "A shell's centre is the mean energy of the middle 80% of its filled states, over all its element's atoms, and its marks are the means around their 10% and 90% points. Its count includes its share of the bonds, so a formally empty shell has one too.", "Energies are from the Fermi level, and states are counted down to −12 eV, or −17 for As 4s and As 4p. A shell may have gaps between its marks, so its centre is a mean and needn't be a level. Weight in a distant band can pull a mark far out, and the centre too.", "Densities of states are of both spins, and are converged to about 5%, except beside narrow peaks and in dips. Those at the Fermi level are averaged over about 0.1 eV, so beside a steep edge they take in its tail.", "The rest of the states lies in shells that aren't named, such as most elements' outer s, or in no orbital, as between the atoms. Most metals' empty p shells aren't projected on, so their neighbours' counts and shares take in part of that weight.", "The empty d shell of Sr is projected on for the shares, and not for the counts.", "The d shell of Sr is wide enough to take in part of the neighbours' states, so its weight at the Fermi level can be too high."], "values": {"filled_shells": {"Rh 4d": {"electrons_per_atom": 8.6, "centre_eV": -2.55, "lower_mark_eV": -4.8, "upper_mark_eV": -1.1}, "As 4s": {"electrons_per_atom": 1.6, "centre_eV": -11.82, "lower_mark_eV": -12.3, "upper_mark_eV": -7.5}, "As 4p": {"electrons_per_atom": 3.8, "centre_eV": -4.11, "lower_mark_eV": -5.6, "upper_mark_eV": -0.8}}, "states_at_the_fermi_level_per_eV_per_atom": 0.59, "mean_states_per_eV_per_atom_in_ranges_from_the_fermi_level": {"−1.5 to 0 eV": 0.55, "−0.3 to 0 eV": 0.68, "0 to 0.3 eV": 0.36, "0 to 1.5 eV": 0.47}, "shares_at_the_fermi_level_percent": {"Rh 4d": 46, "As 4p": 29, "Sr 4d": 15, "As 4s": 1, "the rest": 8}, "states_at_the_fermi_level_per_eV_per_atom_of_its_element": {"Sr 4d": 0.44, "Rh 4d": 0.68, "As 4s": 0.026, "As 4p": 0.57}}, "structure": {"cell": {"a": 4.206, "c": 10.582}, "sites": [["Sr", "2g", 0, 0.5, 0.2512], ["Mg", "1a", 0, 0, 0], ["Rh", "1c", 0.5, 0.5, 0.5], ["Rh", "1d", 0, 0, 0.5], ["Rh", "2g", 0, 0.5, 0.8601], ["As", "1b", 0.5, 0.5, 0], ["As", "2g", 0, 0.5, 0.6302]], "relaxed_in": "r²SCAN", "starting_structure": "a calculated one from the Alexandria database"}, "ground_state": {"method": "r²SCAN", "program": "our DFT code", "energy_above_hull_meV_per_atom": 41, "magnetic_order": "none"}, "notes_on_the_results": {"notes": ["Within 1.5 eV of the Fermi level the density of states, per eV and atom and averaged over about 0.1 eV, is highest (0.99) at the lower end of that range. Within 1.5 eV of the Fermi level it is lowest (0.31) at the upper end of that range."]}, "run_times": {"this_property": ["Our DFT code, r²SCAN single point with density of states, 2 runs (10 atoms, 324 k-points, 1,792-point k-mesh for the density of states): 39 to 40 s each on 16 vCPUs (AMD EPYC).", "Of these, the runs added for the analysis of the shells (methods run: r²SCAN) used 10 vCPU-minutes.", "Of these, the runs added for the analysis of the Fermi level (methods run: r²SCAN) used 11 vCPU-minutes.", "A calculation may also rest on runs that weren't added for it."]}}